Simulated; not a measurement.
{"material": "amorphous SiO₂/largely crystalline HfO₂ with an oxide layer of 75% Eu and 25% Ga", "family": "dipole layers between amorphous silica and largely crystalline hafnia", "design": {"dopant": "Ga", "codopant": "Eu", "share": 75}, "added_cations_1e14_per_cm2": {"Eu": 5.44, "Ga": 1.81}, "method": "Learned potentials made this structure. NEP89 quenched the two films, and PET-MAD relaxed them, and then, with every mass set to 25 u, melted the middle of the stack at 5000 K, held it at 3200 K for 4.5 ps, cooled it to 1400 K in 9 ps and then to 100 K, and relaxed it. r²SCAN in VASP at 420 eV (PAW, Γ point, dipole correction) then relaxed it for up to 12 steps, towards 0.12 eV/Å. Atoms tagged 0 stayed where the potentials put them, and those tagged 2 moved as one body. A threshold shift is the vacuum step of a blank, which is the same stack with a layer of HfO₂, less this stack's. The learned potential is poor for open 4f shells, so it melted Y in place of Eu, and only the DFT relaxation tells the two apart. There Eu is trivalent, with its 4f electrons held in the core, so their levels are left out of the gap. Our DFT code has no PAW file of Eu, Gd or Yb with 4f in the core, so VASP calculated these cells. The undoped ones are our DFT code's.", "check_against_measurements": "This method missed its check: for six elements, differences between mean shifts were 0.32 V off, where 0.25 was allowed and predicting no change gives 0.44. That supports a large change's direction, and not its size. The other quantities are unchecked. No measured shift was compared for Eu. No measured shift was compared for Ga.", "limits": "There is no silicon channel, gate metal or fixed charge, and the layer was put at the interface by hand. The potentials have no explicit long-range electrostatics. PET-MAD's energies favour large dipoles more than r²SCAN's do, so it probably exaggerates differences between layers. The slab's free faces can set its gap. The melt's height is fixed by an assumed volume for each oxide, which the added thickness mostly repeats.", "note": "This is one small glass. Its step scatters from glass to glass by 0.6 to 1.2 V, depending on the layer, so only the mean of many is a prediction. A state's shares are of its weight inside VASP's PAW spheres, and another division would give other shares.", "zero_of_the_shifts": "The blank only adds HfO₂ to HfO₂, which should shift nothing, yet its vacuum step lies 0.26 ± 0.05 V from that of the stack with no layer, for an unknown cause. So the zero of these shifts is unsure by about that much, and those from the blank were mostly more negative than the measured ones.", "threshold_shift_of_all_cells_V": {"mean": -0.338, "standard_error": 0.074, "cells": 128, "mean_from_the_stack_with_no_layer": -0.073}, "r2SCAN": {"vacuum_step_hafnia_less_silica_eV": -1.239, "slab_gap_eV": 3.959, "highest_filled_state_shares": {"O": 0.92, "Si": 0.0, "Hf": 0.07, "Ga": 0.0, "Eu": 0.01}, "lowest_empty_state_shares": {"O": 0.22, "Si": 0.0, "Hf": 0.74, "Ga": 0.02, "Eu": 0.02}, "threshold_shift_V": 0.149, "largest_force_left_eV_per_angstrom": 0.114, "dopants": {"Eu": {"effective_coordination_number": 5.29, "oxygen_bond_angstrom": 2.273, "share_of_its_oxygens_on_Si": 0.22, "share_of_its_oxygens_on_Hf": 0.89}, "Ga": {"effective_coordination_number": 3.96, "oxygen_bond_angstrom": 1.848, "share_of_its_oxygens_on_Si": 0.12, "share_of_its_oxygens_on_Hf": 0.88}}, "Si_O_Si_bridges": 44, "oxygens_on_one_Si": 8, "O_O_bonds": 0}, "structure_from_the_learned_potentials": {"cell_angstrom": [10.5, 10.5, 29.0], "elements": "O O O Si O O Si Si O O O O O O Si O O Si Si O O O Si O O Si Si Si Si O O O Si Si O O O O O O O O O Si O Si O O O O O O Si Si Si O Si O Si O Si O O Si O Si Si O O O O O O O Hf Hf O O O Hf O O O Hf O Hf Hf O O O O Hf O Hf O O Hf O Hf O Hf O O Hf O Hf O O O O O O Hf O O O O Hf Hf Hf O O O O O Hf O Hf O O O Hf Hf Hf O O Hf O Hf O O O O O O Ga Eu O Ga O O O Eu Eu O Eu Eu O Eu O O O O O", "tags": "01010100010011000111100111110000001010000111001100110011100000001111001121211112211112222111111121111222212212222111221122211112121121122122112111111111111111111111", "positions_angstrom": [[1.491, 1.993, 8.685], [2.439, 4.047, 10.447], [9.067, 2.102, 5.179], [5.807, 7.624, 12.994], [9.126, 8.83, 7.337], [9.402, 8.8, 11.667], [10.117, 4.784, 8.061], [3.852, 3.66, 6.348], [1.049, 8.034, 7.404], [5.412, 8.57, 9.595], [8.272, 7.332, 5.337], [5.706, 0.946, 7.906], [7.462, 2.096, 9.641], [0.29, 10.139, 8.876], [5.2, 6.271, 6.963], [8.322, 10.027, 5.142], [3.523, 3.583, 7.908], [0.787, 0.902, 9.723], [2.03, 4.634, 11.939], [0.481, 4.045, 12.151], [7.826, 7.431, 10.014], [2.605, 4.09, 5.436], [10.39, 8.672, 8.34], [1.877, 0.482, 10.863], [9.402, 6.105, 11.622], [8.457, 2.005, 10.913], [6.844, 8.668, 10.219], [9.733, 4.591, 11.214], [1.323, 4.971, 5.811], [8.034, 4.657, 5.533], [4.728, 7.453, 5.957], [4.507, 6.543, 8.41], [7.152, 0.854, 8.658], [3.943, 8.838, 6.253], [3.008, 7.972, 10.271], [4.949, 4.838, 6.258], [10.127, 4.601, 9.647], [9.481, 3.463, 7.357], [6.614, 1.457, 5.46], [8.233, 0.871, 7.438], [0.058, 4.29, 5.071], [7.402, 10.067, 9.628], [2.604, 4.392, 13.47], [4.045, 7.959, 9.051], [1.112, 4.947, 7.439], [1.286, 8.006, 5.791], [9.974, 1.494, 10.543], [3.79, 1.988, 10.043], [4.82, 10.1, 5.826], [6.773, 6.34, 7.224], [8.565, 3.519, 11.503], [10.318, 7.604, 9.545], [9.26, 3.594, 5.74], [5.319, 1.043, 6.316], [2.786, 2.961, 9.221], [4.487, 7.046, 12.268], [3.301, 1.154, 11.377], [9.29, 6.03, 7.422], [9.034, 8.709, 5.712], [0.013, 8.662, 5.063], [8.076, 6.075, 6.34], [2.578, 8.879, 5.403], [1.52, 6.485, 5.314], [8.101, 0.973, 5.816], [4.605, 0.241, 11.701], [2.951, 7.541, 11.848], [9.286, 7.502, 10.787], [1.996, 6.231, 11.8], [3.565, 8.89, 7.832], [4.25, 2.17, 5.92], [2.57, 8.762, 18.506], [7.845, 1.028, 12.055], [6.873, 5.4, 23.231], [6.254, 3.898, 19.827], [4.161, 5.638, 23.33], [0.484, 8.851, 18.65], [2.708, 2.84, 15.747], [0.655, 4.598, 15.733], [10.18, 8.484, 14.486], [4.278, 1.735, 23.37], [8.185, 0.286, 23.372], [6.149, 1.065, 16.898], [5.329, 9.056, 18.092], [7.458, 1.824, 15.49], [4.648, 5.097, 15.201], [6.943, 7.328, 22.544], [1.379, 3.594, 21.761], [5.24, 7.35, 23.763], [10.459, 3.518, 23.35], [3.054, 1.089, 18.256], [0.877, 10.414, 19.908], [9.563, 3.937, 16.823], [6.574, 3.375, 14.592], [1.64, 9.04, 14.73], [8.302, 1.49, 20.99], [0.859, 0.469, 14.072], [9.536, 9.108, 23.166], [2.974, 4.984, 17.607], [4.23, 4.779, 19.391], [9.18, 9.96, 18.565], [6.298, 2.08, 18.625], [8.002, 8.086, 23.937], [8.288, 6.21, 21.399], [9.151, 5.137, 22.924], [5.668, 1.984, 21.937], [6.168, 0.085, 12.888], [2.692, 2.144, 22.288], [4.872, 5.425, 21.516], [9.876, 7.317, 17.821], [2.307, 5.05, 22.767], [2.956, 0.027, 23.53], [8.46, 9.041, 21.455], [6.363, 3.906, 21.782], [7.744, 0.098, 14.485], [3.317, 9.542, 21.201], [0.624, 7.285, 20.077], [10.234, 6.797, 23.41], [4.151, 8.964, 23.0], [4.178, 8.61, 19.593], [2.488, 2.898, 17.788], [4.608, 3.685, 23.845], [5.469, 0.045, 23.49], [7.996, 3.325, 22.829], [4.086, 6.725, 19.553], [2.592, 3.825, 19.997], [9.33, 6.306, 19.604], [4.64, 3.135, 18.154], [9.363, 1.829, 22.707], [8.052, 2.483, 17.592], [0.184, 0.38, 23.317], [0.876, 9.634, 16.78], [2.624, 5.368, 15.657], [6.805, 0.145, 21.864], [7.375, 9.079, 18.586], [9.344, 4.626, 18.682], [2.854, 7.378, 23.226], [1.665, 0.248, 21.797], [2.387, 8.62, 12.878], [1.271, 6.855, 22.018], [5.776, 8.799, 21.597], [0.336, 1.961, 21.21], [0.028, 5.13, 21.314], [0.813, 8.824, 22.133], [0.486, 2.638, 17.819], [9.362, 2.526, 15.24], [2.568, 10.198, 17.286], [5.487, 9.708, 15.968], [3.328, 9.87, 15.681], [6.515, 5.186, 14.995], [2.988, 2.048, 12.687], [8.105, 5.318, 15.988], [7.423, 8.693, 16.621], [8.954, 7.411, 15.887], [9.543, 10.17, 13.249], [5.481, 8.885, 13.949], [9.787, 1.406, 19.289], [0.981, 2.635, 14.281], [6.437, 0.33, 19.684], [4.331, 2.979, 14.255], [5.428, 1.094, 14.378], [6.614, 8.658, 11.88], [6.753, 6.567, 13.742], [7.575, 7.302, 19.247], [2.186, 7.202, 15.419]]}, "structure_after_r2SCAN": {"cell_angstrom": [10.5, 10.5, 29.0], "elements": "O O O Si O O Si Si O O O O O O Si O O Si Si O O O Si O O Si Si Si Si O O O Si Si O O O O O O O O O Si O Si O O O O O O Si Si Si O Si O Si O Si O O Si O Si Si O O O O O O O Hf Hf O O O Hf O O O Hf O Hf Hf O O O O Hf O Hf O O Hf O Hf O Hf O O Hf O Hf O O O O O O Hf O O O O Hf Hf Hf O O O O O Hf O Hf O O O Hf Hf Hf O O Hf O Hf O O O O O O Ga Eu O Ga O O O Eu Eu O Eu Eu O Eu O O O O O", "tags": "01010100010011000111100111110000001010000111001100110011100000001111001121211112211112222111111121111222212212222111221122211112121121122122112111111111111111111111", "positions_angstrom": [[1.491, 1.993, 8.685], [2.448, 4.086, 10.393], [9.067, 2.102, 5.179], [5.784, 7.649, 12.915], [9.126, 8.83, 7.337], [9.31, 8.834, 11.577], [10.117, 4.784, 8.061], [3.852, 3.66, 6.348], [1.049, 8.034, 7.404], [5.47, 8.593, 9.483], [8.272, 7.332, 5.337], [5.706, 0.946, 7.906], [7.452, 2.148, 9.579], [0.268, 10.142, 8.884], [5.2, 6.271, 6.963], [8.322, 10.027, 5.142], [3.523, 3.583, 7.908], [0.762, 0.915, 9.713], [2.034, 4.716, 11.856], [0.496, 4.101, 12.099], [7.831, 7.407, 9.932], [2.605, 4.09, 5.436], [10.39, 8.672, 8.34], [1.84, 0.498, 10.858], [9.381, 6.136, 11.615], [8.426, 2.067, 10.865], [6.877, 8.665, 10.16], [9.725, 4.63, 11.202], [1.323, 4.971, 5.811], [8.034, 4.657, 5.533], [4.728, 7.453, 5.957], [4.507, 6.543, 8.41], [7.152, 0.854, 8.658], [3.943, 8.838, 6.253], [3.046, 8.05, 10.24], [4.949, 4.838, 6.258], [10.121, 4.613, 9.64], [9.481, 3.463, 7.357], [6.614, 1.457, 5.46], [8.233, 0.871, 7.438], [0.058, 4.29, 5.071], [7.436, 10.089, 9.63], [2.646, 4.522, 13.364], [4.077, 7.975, 9.034], [1.112, 4.947, 7.439], [1.286, 8.006, 5.791], [9.944, 1.52, 10.532], [3.777, 1.983, 10.021], [4.82, 10.1, 5.826], [6.773, 6.34, 7.224], [8.548, 3.568, 11.477], [10.336, 7.594, 9.536], [9.26, 3.594, 5.74], [5.319, 1.043, 6.316], [2.782, 2.965, 9.208], [4.457, 7.042, 12.22], [3.277, 1.154, 11.352], [9.29, 6.03, 7.422], [9.034, 8.709, 5.712], [0.013, 8.662, 5.063], [8.076, 6.075, 6.34], [2.578, 8.879, 5.403], [1.52, 6.485, 5.314], [8.101, 0.973, 5.816], [4.562, 0.213, 11.653], [2.94, 7.588, 11.794], [9.269, 7.506, 10.743], [1.95, 6.307, 11.68], [3.565, 8.89, 7.832], [4.25, 2.17, 5.92], [2.504, 8.912, 18.34], [7.763, 1.111, 11.983], [6.817, 5.566, 23.038], [6.241, 4.056, 19.646], [4.105, 5.803, 23.138], [0.421, 8.953, 18.498], [2.732, 3.024, 15.67], [0.654, 4.762, 15.624], [10.238, 8.569, 14.33], [4.221, 1.9, 23.177], [8.129, 0.451, 23.18], [6.071, 1.268, 16.728], [5.32, 9.173, 18.028], [7.471, 1.895, 15.355], [4.678, 5.226, 15.146], [6.886, 7.493, 22.352], [1.322, 3.759, 21.569], [5.183, 7.516, 23.571], [10.402, 3.683, 23.157], [3.041, 1.239, 18.166], [0.839, 10.55, 19.722], [9.578, 4.03, 16.665], [6.629, 3.46, 14.475], [1.658, 9.134, 14.624], [8.235, 1.658, 20.832], [0.926, 0.527, 13.96], [9.479, 9.273, 22.973], [2.961, 5.133, 17.494], [4.206, 4.954, 19.23], [9.13, 10.019, 18.42], [6.268, 2.235, 18.452], [7.945, 8.251, 23.744], [8.232, 6.376, 21.207], [9.095, 5.302, 22.732], [5.612, 2.149, 21.744], [6.152, 0.09, 12.794], [2.635, 2.309, 22.096], [4.815, 5.59, 21.323], [9.891, 7.374, 17.675], [2.25, 5.215, 22.575], [2.899, 0.192, 23.337], [8.404, 9.206, 21.263], [6.307, 4.071, 21.59], [7.727, 0.135, 14.408], [3.249, 9.71, 21.029], [0.565, 7.422, 19.915], [10.178, 6.962, 23.218], [4.094, 9.13, 22.807], [4.082, 8.765, 19.444], [2.484, 3.047, 17.706], [4.552, 3.85, 23.652], [5.413, 0.21, 23.298], [7.94, 3.49, 22.636], [3.992, 6.886, 19.399], [2.565, 3.972, 19.823], [9.315, 6.364, 19.428], [4.608, 3.29, 18.019], [9.306, 1.995, 22.514], [8.04, 2.58, 17.411], [0.127, 0.545, 23.125], [0.791, 9.74, 16.631], [2.637, 5.485, 15.564], [6.749, 0.31, 21.672], [7.343, 9.146, 18.496], [9.358, 4.658, 18.543], [2.798, 7.543, 23.033], [1.608, 0.413, 21.604], [2.396, 8.692, 12.793], [1.214, 7.02, 21.826], [5.719, 8.964, 21.404], [0.289, 2.129, 21.028], [-0.029, 5.286, 21.125], [0.756, 8.989, 21.94], [0.504, 2.735, 17.583], [9.362, 2.607, 15.097], [2.449, 10.394, 17.17], [5.436, 9.818, 15.882], [3.252, 10.068, 15.573], [6.536, 5.257, 14.917], [2.97, 2.104, 12.619], [8.126, 5.372, 15.881], [7.394, 8.804, 16.544], [8.926, 7.516, 15.728], [9.558, 10.287, 13.129], [5.448, 8.916, 13.854], [9.724, 1.546, 19.086], [1.014, 2.707, 14.195], [6.424, 0.506, 19.503], [4.37, 3.09, 14.15], [5.454, 1.166, 14.215], [6.594, 8.649, 11.797], [6.771, 6.616, 13.639], [7.57, 7.338, 19.031], [2.27, 7.325, 15.31]]}, "run_times": ["melt and quench of 2 cells with the learned potential PET-MAD, 64 runs (164 atoms): 2,820 to 4,438 s each on 4 vCPUs (AMD EPYC, Intel Xeon).", "r²SCAN relaxation in VASP, 128 runs (164 atoms): 998 to 4,667 s each on 16 vCPUs (AMD EPYC, Intel Xeon).", "HSE06 single point in VASP, 4 runs (164 atoms): 1,735 to 1,908 s each on 16 vCPUs (AMD EPYC, Intel Xeon)."]}